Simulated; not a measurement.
{"formula": "Rb3Li2F6", "space_group": "Fmmm", "property": "relaxed structure and formation energy", "method": {"name": "r²SCAN", "program": "dft", "known_error": "On oxides and halides in our tests, it missed measured formation enthalpies by 0.07 eV per atom and volumes by 1% on average. Its competing phases and elements may have used any of our builds. Put on one zero, their energies agreed within 0.13 meV per atom in nine of ten, but about one magnetic run in fifty ended in another state."}, "notes": ["A learned potential took the relaxation's first steps, and DFT finished it. No distortion of lower symmetry was looked for, except any that an order of spins or orbitals brings, so the crystal may be unstable against one.", "The hull is built from a list of measured and predicted phases of these elements, in the same method. Most of those were relaxed by a learned potential and then loosely by DFT, which in a few left the potential's cell as it was.", "The states at the Fermi level are averaged over about 0.1 eV.", "A label such as Rb1 counts that element's sites, in the structure's order.", "The formation energy is relative to bcc Rb, bcc Li and F₂ molecules.", "r²SCAN can give a metal moments that are too large, or that the real one lacks, and can choose the wrong order."], "caution": "Some of these results are doubtful; see the notes after them.", "values": {"formation_energy_eV_per_atom": -2.704, "energy_above_hull_meV_per_atom": 49, "cohesive_energy_eV_per_atom": 3.67, "band_gap_eV": 0.0, "states_at_fermi_level_per_eV_per_atom": 0.37, "unenhanced_sommerfeld_coefficient_mJ_per_K2_per_mol_of_atoms": 0.88, "density_g_per_cm3": 3.59, "volume_Å3_per_atom": 16.14, "magnetic_order": "ferromagnetic", "kind_of_order_is_decided_in_this_method": false, "net_moment_μB_per_formula_unit": 1.0, "dimensions_of_bonding": 3, "is_polar": false, "nearest_neighbours_Å": {"Li–F": 1.86, "Rb–F": 2.72}, "neighbours": {"Rb1": "8 F at 2.81 Å", "Rb2": "9 F at 2.72 to 2.93 Å", "Li": "5 F (1 at 1.86 and 4 at 2.03 Å) [LiF₅ square pyramid]", "F1": "1 Li at 1.86 Å and 5 Rb (2 at 2.72, 1 at 2.85 and 2 at 2.89 Å)", "F2": "2 Li at 2.03 Å (154° apart) and 4 Rb (2 at 2.81 and 2 at 2.93 Å)"}, "shortest_distances_of_other_pairs_Å": {"Rb–Li": 3.21, "Rb–Rb": 3.96, "Li–Li": 3.96}, "lowest_mixture_of_other_formulas": [{"formula": "LiF", "space_group": "Fm-3m", "share_of_atoms": 0.364, "formation_energy_eV_per_atom": -3.171, "structure_is_from": "the Materials Project"}, {"formula": "RbF", "space_group": "Fm-3m", "share_of_atoms": 0.364, "formation_energy_eV_per_atom": -2.87, "structure_is_from": "the Materials Project"}, {"formula": "RbF2", "space_group": "I4/mmm", "share_of_atoms": 0.273, "formation_energy_eV_per_atom": -2.038, "structure_is_from": "Alexandria"}], "energy_above_that_mixture_meV_per_atom": 49}, "structure": {"cell": {"a": 5.437, "b": 5.767, "c": 22.647}, "sites": [["Rb", "4a", 0, 0, 0], ["Rb", "8i", 0, 0, 0.1838], ["Li", "8i", 0, 0, 0.3919], ["F", "8i", 0, 0, 0.3097], ["F", "16j", 0.25, 0.25, 0.0882]], "relaxed_in": "r²SCAN", "before_relaxation": {"source": "a calculated one from the Alexandria database", "space_group": "I4/mmm", "cell": {"a": 4.04, "c": 23.013}, "sites": [["Rb", "2a", 0, 0, 0], ["Rb", "4e", 0, 0, 0.183], ["Li", "4e", 0, 0, 0.3928], ["F", "4e", 0, 0, 0.3091], ["F", "8g", 0, 0.5, 0.0877]]}}, "notes_on_the_results": {"notes": ["The crystal's relaxation began in space group I4/mmm with 11 atoms in the primitive cell, and didn't keep that symmetry.", "Through its 5 F, Li shares corners with 4 Li (Li–F–Li 154°). That count leaves out Rb.", "Another structure of this formula, one from Alexandria in space group I4/mmm, lies 3 meV per atom above the crystal, which counts as a tie, and has nearly the same volume.", "The magnetic order is undecided, since the lowest states are too close to rank with confidence.", "Its Fermi level lies about 0.3 eV below a gap of about 6.5 eV, with 1 hole between them for every 11 atoms. The crystal's carriers and moments are those of holes in its anions' p bands. A functional without exact exchange spreads such holes too far, and so can a hybrid on the same symmetric structure. A real crystal would probably trap them, on single anions or in bonds between two, and not be a magnetic metal."]}, "run_times": {"relaxation_and_ground_state": ["The learned potential PET-MAD, first guess at the structure, which DFT may not use (11 atoms): 16 s on 4 vCPUs (AMD EPYC).", "r²SCAN single point, 12 runs: from 8 s (11 atoms, 144 k-points, light settings) to 41 s (11 atoms, 144 k-points, spin-polarised, light settings) on 4 vCPUs (Intel Xeon), summing to 4.7 min.", "r²SCAN single point, 16 runs (spin-polarised): from 6 s (22 atoms, 72 k-points, light settings) to 95 s (44 atoms, 200 k-points) on 16 vCPUs, summing to 6.9 min.", "r²SCAN relaxation, 4 runs (spin-polarised): from 18 s (11 atoms, 256 k-points, 5 steps) to 81 s (44 atoms, 81 k-points, 8 steps) on 16 vCPUs (Intel Xeon), summing to 3.3 min.", "r²SCAN single point with band energies, 2 runs (11 atoms, 585 k-points, spin-polarised): 16 s (bands at 8 k-points) and 33 s (bands at 212 k-points) on 16 vCPUs (Intel Xeon).", "Together these used 3.3 vCPU-hours."]}}